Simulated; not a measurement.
{"formula": "Ba3Dy2P4S16", "space_group": "Pbcn", "property": "cell", "units": {"volume": "Å³ per atom", "a": "Å", "b": "Å", "c": "Å"}, "notes": ["A calculated cell leaves out zero-point and thermal expansion, unless its method names them.", "The starting structure is a measured one from the Crystallography Open Database, with 100 atoms in the primitive cell.", "Our PAW files hold the 4f electrons of Dy in the core, as those of a trivalent ion, so its 4f moments and levels are left out unless a method treats that shell by name.", "A method without structure_from relaxed the crystal itself. Its time sums all of its runs on this crystal, with any search of magnetic orders. A method with structure_from starts from that ground state, whose runs its time leaves out, and so does one with relaxed_again_from, which then relaxes the crystal by its own method. Runs on elements and free atoms, which many crystals share, are mostly left out too. Machines differ, so like runs' times can differ severalfold. K-points are counted before symmetry."], "calculated": {"the local density approximation": [{"method": "LDA", "program": "our DFT code", "values": {"volume": 23.07, "a": 18.621, "b": 10.042, "c": 12.338}, "vCPU_hours": 7.5, "longest_run": "Our DFT code, LDA single point with band energies (100 atoms, 4 k-points, bands at 37 k-points): 16 min on 16 vCPUs (Intel Xeon)"}], "GGAs": [{"method": "AM05", "program": "VASP 6.6.1", "values": {"volume": 24.86, "a": 19.134, "b": 10.302, "c": 12.61}}, {"method": "BLYP", "program": "our DFT code", "values": {"volume": 27.91, "a": 19.979, "b": 10.676, "c": 13.086}, "vCPU_hours": 4.5, "longest_run": "Our DFT code, BLYP single point with band energies (100 atoms, 4 k-points, bands at 19 k-points): 5.7 min on 16 vCPUs (Intel Xeon)"}, {"method": "PBE", "program": "VASP 6.6.1", "values": {"volume": 25.86, "a": 19.407, "b": 10.427, "c": 12.778}}, {"method": "PBE", "program": "our DFT code", "values": {"volume": 25.88, "a": 19.409, "b": 10.429, "c": 12.784}, "vCPU_hours": 4.7, "longest_run": "Our DFT code, PBE single point with band energies (100 atoms, 4 k-points, bands at 20 k-points): 4.7 min on 16 vCPUs (Intel Xeon)"}, {"method": "PBEsol", "program": "our DFT code", "values": {"volume": 24.1, "a": 18.906, "b": 10.192, "c": 12.505}, "vCPU_hours": 11, "longest_run": "Our DFT code, PBEsol single point with band energies (100 atoms, 4 k-points, bands at 37 k-points): 26 min on 16 vCPUs (Intel Xeon)"}, {"method": "PBEsol", "program": "VASP 6.6.1", "values": {"volume": 24.11, "a": 18.908, "b": 10.194, "c": 12.507}}, {"method": "revPBE", "program": "our DFT code", "values": {"volume": 27.3, "a": 19.82, "b": 10.606, "c": 12.99}, "vCPU_hours": 7.6, "longest_run": "Our DFT code, revPBE relaxation (100 atoms, 4 k-points, 11 steps): 9.9 min on 16 vCPUs (Intel Xeon)"}, {"method": "RPBE", "program": "our DFT code", "values": {"volume": 27.79, "a": 19.971, "b": 10.658, "c": 13.058}, "vCPU_hours": 7.9, "longest_run": "Our DFT code, RPBE single point with band energies (100 atoms, 4 k-points, bands at 19 k-points): 8.7 min on 16 vCPUs (Intel Xeon)"}], "GGAs with dispersion forces": [{"method": "BEEF-vdW", "program": "VASP 6.6.1", "values": {"volume": 26.18, "a": 19.504, "b": 10.456, "c": 12.837}}, {"method": "optB86b-vdW", "program": "VASP 6.6.1", "values": {"volume": 24.46, "a": 19.026, "b": 10.22, "c": 12.581}}, {"method": "optB88-vdW", "program": "VASP 6.6.1", "values": {"volume": 24.89, "a": 19.141, "b": 10.278, "c": 12.651}}, {"method": "PBE+D3", "program": "our DFT code", "values": {"volume": 24.19, "a": 18.951, "b": 10.191, "c": 12.525}, "vCPU_hours": 6.3, "longest_run": "Our DFT code, PBE+D3 single point with band energies (100 atoms, 4 k-points, bands at 37 k-points): 14 min on 16 vCPUs (AMD EPYC)"}, {"method": "rev-vdW-DF2", "program": "VASP 6.6.1", "values": {"volume": 24.53, "a": 19.043, "b": 10.232, "c": 12.59}}, {"method": "revPBE+D3", "program": "our DFT code", "values": {"volume": 23.78, "a": 18.84, "b": 10.131, "c": 12.461}, "vCPU_hours": 3.6, "longest_run": "Our DFT code, revPBE+D3 relaxation (100 atoms, 4 k-points, 10 steps): 4.7 min on 16 vCPUs (AMD EPYC)"}, {"method": "rVV10", "program": "VASP 6.6.1", "values": {"volume": 25.15, "a": 19.22, "b": 10.305, "c": 12.696}}, {"method": "vdW-DF-cx", "program": "VASP 6.6.1", "values": {"volume": 24.13, "a": 18.926, "b": 10.178, "c": 12.525}}, {"method": "vdW-DF2", "program": "VASP 6.6.1", "values": {"volume": 27.03, "a": 19.723, "b": 10.552, "c": 12.989}}, {"method": "vdW-DF3-opt2", "program": "VASP 6.6.1", "values": {"volume": 24.32, "a": 18.984, "b": 10.202, "c": 12.556}}], "meta-GGAs": [{"method": "LAK", "program": "VASP 6.6.1", "values": {"volume": 25.93, "a": 19.459, "b": 10.409, "c": 12.8}}, {"method": "MS2", "program": "VASP 6.6.1", "values": {"volume": 25.3, "a": 19.252, "b": 10.35, "c": 12.695}}, {"method": "r²SCAN", "program": "our DFT code", "values": {"volume": 25.33, "a": 19.276, "b": 10.348, "c": 12.7}, "vCPU_hours": 1.7, "longest_run": "Our DFT code, r²SCAN single point with band energies (100 atoms, 4 k-points, bands at 36 k-points): 1.8 min on 16 vCPUs (AMD EPYC)"}, {"method": "r²SCAN", "program": "VASP 6.6.1", "values": {"volume": 25.33, "a": 19.277, "b": 10.345, "c": 12.702}}, {"method": "r²SCAN+D3", "program": "our DFT code", "values": {"volume": 24.61, "a": 19.087, "b": 10.24, "c": 12.593}, "vCPU_hours": 2.7, "longest_run": "Our DFT code, r²SCAN+D3 single point (100 atoms, 18 k-points): 2.5 min on 16 vCPUs (Intel Xeon)"}, {"method": "r²SCAN+D4", "program": "our DFT code", "values": {"volume": 24.8, "a": 19.138, "b": 10.268, "c": 12.621}, "vCPU_hours": 3.5, "longest_run": "Our DFT code, r²SCAN+D4 single point with band energies (100 atoms, 4 k-points, bands at 36 k-points): 6.0 min on 16 vCPUs (Intel Xeon)"}, {"method": "r²SCAN+rVV10", "program": "our DFT code", "values": {"volume": 24.64, "a": 19.095, "b": 10.243, "c": 12.597}, "vCPU_hours": 2.3, "longest_run": "Our DFT code, r²SCAN+rVV10 single point with band energies (100 atoms, 4 k-points, bands at 36 k-points): 2.3 min on 16 vCPUs (AMD EPYC)"}, {"method": "SCAN", "program": "VASP 6.6.1", "values": {"volume": 25.1, "a": 19.222, "b": 10.304, "c": 12.671}}], "hybrid functionals": [{"method": "B3LYP", "program": "our DFT code", "values": {"volume": 27.16, "a": 19.778, "b": 10.585, "c": 12.972}, "vCPU_hours": 172, "longest_run": "Our DFT code, B3LYP relaxation (100 atoms, 2 k-points, 11 steps): 3.9 h on 32 vCPUs (AMD EPYC)"}, {"method": "HSE06", "program": "our DFT code", "values": {"volume": 25.56, "a": 19.328, "b": 10.389, "c": 12.727}, "vCPU_hours": 180, "longest_run": "Our DFT code, HSE06 relaxation (100 atoms, 2 k-points, 6 steps): 4.5 h on 32 vCPUs (Intel Xeon)"}, {"method": "HSE06+D3", "program": "our DFT code", "values": {"volume": 23.66, "a": 18.815, "b": 10.113, "c": 12.436}, "vCPU_hours": 101, "longest_run": "Our DFT code, HSE06+D3 relaxation (100 atoms, 2 k-points, 6 steps): 2.3 h on 32 vCPUs (Intel Xeon)"}, {"method": "HSEsol", "program": "our DFT code", "values": {"volume": 24.34, "a": 18.987, "b": 10.224, "c": 12.54}, "vCPU_hours": 130, "longest_run": "Our DFT code, HSEsol relaxation (100 atoms, 2 k-points, 6 steps): 2.2 h on 32 vCPUs (AMD EPYC)"}, {"method": "PBE0", "program": "our DFT code", "values": {"volume": 25.49, "a": 19.312, "b": 10.38, "c": 12.717}, "vCPU_hours": 234, "longest_run": "Our DFT code, PBE0 relaxation (100 atoms, 2 k-points, 6 steps): 5.0 h on 32 vCPUs (Intel Xeon)"}, {"method": "r²SCAN0", "program": "our DFT code", "values": {"volume": 25.22, "a": 19.248, "b": 10.335, "c": 12.678}, "vCPU_hours": 115, "longest_run": "Our DFT code, r²SCAN0 relaxation (100 atoms, 2 k-points, 5 steps): 2.5 h on 32 vCPUs (AMD EPYC)"}, {"method": "r²SCANh", "program": "our DFT code", "values": {"volume": 25.29, "a": 19.267, "b": 10.342, "c": 12.691}, "vCPU_hours": 219, "longest_run": "Our DFT code, r²SCANh relaxation (100 atoms, 2 k-points, 5 steps): 4.2 h on 32 vCPUs (Intel Xeon)"}]}, "without_a_value": [{"methods": ["HSE06 in VASP"], "why": "Our set-up doesn't run it."}, {"methods": ["r²SCAN in ABINIT"], "why": "Our set-up doesn't run it."}, {"methods": ["revTPSS in VASP"], "why": "It gave no result. It was stopped before it finished."}, {"methods": ["r²SCAN-L in VASP"], "why": "Our set-up doesn't run it."}, {"methods": ["OFR2 in VASP"], "why": "Our set-up doesn't run it."}]}